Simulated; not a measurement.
{"formula": "AgNiSbS3", "space_group": "P2_12_12_1", "property": "point defect", "of": {"defect": "Mn on Ni's site"}, "method": {"name": "HSE06 supercell at one k-point, with the atoms held where r²SCAN left them after a search in PBEsol, and corrected for its size", "program": "VASP 6.6.1, with our DFT code for the band gap and the permittivities, and pydefect 0.10.1 for the correction", "known_error": "Twelve levels of V to Ni in five semiconductors, none an oxide or halide, lay 0.2 eV too near the valence band on average and up to 0.75."}, "notes": ["Charges from +3 to −1 were calculated, in a supercell of 96 atoms whose images lie 12.8 Å apart. There, at one mean-value k-point, away from Γ, VASP relaxed 29 defect structures with PBEsol, and then, with r²SCAN, the best at each charge that the defect held. A relaxation stops, often at its first step in the second functional, once it is predicted to gain under 4 meV more in the first or 8 meV in the second, and that gain is counted. One that runs out of steps may have up to 50 meV left. The size correction (after Kumagai and Oba) uses a static permittivity of 15 to 21 by axis.", "Only the nearest neighbours are listed, so longer bonds may be left out.", "The remaining notes are on the crystal's structure and ground state.", "r²SCAN puts Cu's and Ag's filled d levels too high, so such a compound's gap is typically 0.6 to 1.1 eV too narrow, and can close."], "caution": "Some of these results are doubtful; see the notes after them.", "structure": {"cell": {"a": 5.075, "b": 7.727, "c": 13.024}, "sites": [["Ag", "4a", 0.0277, 0.1283, 0.4399], ["Ni", "4a", 0.018, 0.6125, 0.7445], ["Sb", "4a", -0.0054, 0.1524, 0.1333], ["S", "4a", 0.1638, 0.1246, 0.911], ["S", "4a", 0.1952, 0.3563, 0.7097], ["S", "4a", 0.2126, 0.6047, 0.8942]], "relaxed_in": "r²SCAN", "starting_structure": "a calculated one from the Open Quantum Materials Database"}, "values": {"host_band_gap_eV": 1.72, "stable_charges": [1, 0], "further_charges_may_be_stable": true, "transition_levels": [{"charges": "+1/0", "above_valence_band_eV": 1.19, "below_conduction_band_eV": 0.53}]}, "ground_state": {"method": "r²SCAN", "program": "our DFT code", "energy_above_hull_meV_per_atom": 33, "magnetic_order": "none"}, "notes_on_the_results": {"notes": ["VASP then ran HSE06 on three of the defect's structures and on the perfect cell, with the atoms held. Those are the states that were stable in r²SCAN or might become so, with any other spin that lay lowest in PBEsol but that neither of the two could hold, and the hybrid hasn't tested any other charge. The valence-band top is the perfect cell's highest level, moved by r²SCAN's step from its k-point to the true top, and the gap of 1.7 eV is HSE06's by our DFT code. These values leave out spin–orbit coupling, which narrows the ground state's gap by 0.02 eV.", "As the Fermi level rises through the gap, the defect's charge goes from +1 to 0. (+1/0) lies 1.19 eV above the valence-band top and 0.53 eV below the conduction-band bottom. No negative state was found to be stable in the gap.", "Counting from the valence-band top, the study from r²SCAN's energies, in the same gap, has (+1/0) at 1.57 eV.", "At a charge of +1, with four unpaired electrons and 91% of the atoms' spin on one Mn, it has 4 S at 2.31 to 2.37 Å, where Ni had 4 S at 2.19 to 2.25 Å. At a charge of 0, with three unpaired electrons and 75% of the atoms' spin on one Mn, it has 4 S at 2.30 to 2.34 Å, where Ni had 4 S at 2.19 to 2.25 Å.", "At a charge of 0, HSE06 leaves a force of 0.8 eV/Å, net of any in the perfect cell, on an atom, so that state might gain up to some tenths of an eV by relaxing.", "Where Mn has a partly filled d or f shell, its levels are less sure, since its structures and spins come from semilocal functionals, and a hybrid too can misplace such a shell. At a charge of −1 a state with two unpaired electrons lay lowest in PBEsol, but had some of its charge in a band. So the one that was kept, with no unpaired electrons, may be an excited state, and that charge more stable than it seems. This method has missed carriers that trap themselves on low-spin Co in its oxides, so it may miss one on Ni here, and a level near a band edge may in truth be deeper.", "These further numbers aren't settled. A state at a charge of −1 isn't counted, since a carrier is held only weakly or loosely, and a distortion that wasn't calculated might trap it. If it is counted, then by HSE06's own states, at +1, 0 and −1, (0/−1) lies 0.18 eV below the conduction-band bottom."]}, "run_times": {"this_property": ["Our DFT code, r²SCAN single point (24 atoms, 24 k-points): 36 s on 4 vCPUs (Intel Xeon).", "Our DFT code, HSE06 single point with band energies (24 atoms, 30 k-points, bands at 7 k-points): 3.8 min on 32 vCPUs (AMD EPYC).", "Our DFT code, r²SCAN single point with band energies (24 atoms, 48 k-points, bands at 4 k-points): 69 s on 4 vCPUs (Intel Xeon).", "Our DFT code, r²SCAN DFPT Γ-point phonons, permittivity and Born charges with their ground state (24 atoms, 80 k-points, further k-points of its own for the field's response): 9.6 min on 16 vCPUs (Intel Xeon).", "pydefect, finite-size charge corrections, 31 runs: 2 to 4 s each on 4 vCPUs, summing to 67 s.", "Its runs, timed or not, include those on the perfect crystal, and the semilocal search for the defect's structures."]}}